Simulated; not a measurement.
{"film": "amorphous In–Ga–Zn oxide (In:Ga:Zn = 1:3:6)", "defect": "one added H", "method": "Plane-wave PAW DFT in VASP 6.6.1, with the potentials In_d, Ga_d_GW, Zn, O and H, at 450 eV, in a periodic amorphous cell of about 72 metal atoms, made self-consistent at the one k-point (¼, ¼, ¼). Each run begins with a rough one in PBEsol, which in a charged cell gives a BRMIX warning, as it starts from neutral atoms. Every run is a single point at a structure that r²SCAN relaxed in our DFT code, in a cell that a learned potential had quenched. A defect's structure is a minimum from a search about one site. It needn't be the lowest there, nor its charge the stable one. The cell has one defect for about 100 O, and a uniform background cancels any charge. Its O are matched to the perfect film's by the least movement, which also names any vacant site, and a distance from the defect is from the nearest of that site and its H. r²SCAN and LAK are meta-GGAs, and HSE06 is a screened hybrid. A shift is a core electron's binding energy, as XPS sees it, less its element's mean in the perfect cell. An initial-state shift has no hole, and is that of the depth of r²SCAN's 1s level, for the metals too. A shift with the hole comes from the cost in total energy of taking an electron from one atom's O 1s, In 3d, Ga 2p or Zn 2p shell and out of the cell, while the valence electrons relax, without spin, and the atoms and the other core electrons are held. That cost less the 1s level's depth is set against its mean over eight O, or two atoms of that metal, drawn at random from the perfect cell, and the difference is added to the initial-state shift. A defect's cell is aligned with the perfect one on the levels of the half of the atoms that lie furthest from the defect. The atoms described are any hydroxyl's O, the nearest metal to any H on metal and, where electrons are trapped, the nearby metal or pair of metals whose spheres gain most s electrons in r²SCAN. Beside an H, those must also match the metals that hold the electrons in our DFT code. If that leaves no O or no metal, the most changed one is added, which is that within 4 Å whose 1s level the defect moves most, up or down. In, Ga and Zn count as bonded to O within 2.65, 2.35 and 2.5 Å, and to H within 2.45, 2.2 and 2.25, and H to O within 1.3.", "film's_making": "The film is modelled by 8 cubic, periodic and stoichiometric cells of 154 atoms, with no surface and no hydrogen of their own. A learned potential cooled each from a melt, at 10 K/ps from 1,900 to 700 K, at no pressure. r²SCAN relaxed the cells to zero pressure, though a cube keeps a shear stress of about 1 GPa, and aged them: it put a vacancy (neutral, and +2) or a proton at each O, or a hydride beside each metal atom, relaxed, undid that and relaxed again, and kept any form that was over 0.04 eV lower with no O–O or metal–metal bond. A wider search can still find lower ones. A sputtered or ALD film isn't made so, and its structure may differ.", "known_errors": "An initial-state shift can have the wrong sign beside a defect: in our first 450 or so defects, r²SCAN's hole added 0.4 to 1.0 eV at a hydroxyl, and took 0.3 to 1.0 eV from a metal with trapped electrons, 0.2 ± 0.1 from a hydride's metal and 0.1 ± 0.2 from an O beside a vacancy. Beside a charged defect that was alone, with no free carriers, the shifts would be roughly 0.2 eV higher for each positive charge and lower for each negative one, which can be 100% of them, and that isn't added. The few drawn atoms leave the zero of the shifts with a hole unsure by about 0.04 eV, or 8% of a shift of 0.5 eV. In five defects' cells, a cutoff of 600 eV or four k-points moved r²SCAN's shifts by at most 0.01 eV, or 2% of their mean size. Between gases, such shifts were within about 5% of those of PySCF with all electrons, though each metal had only two or three gases. No larger cell was tried, and no second code has repeated a film.", "lab_check": "Against hydroxyls' measured O 1s shifts in eight crystalline hydroxides and oxyhydroxides, r²SCAN's were 14% (0.16 eV) off on average, mostly too small, which passes our bar of 25%. LAK's and HSE06's were 12% off. In amorphous InGaZnO₄, ZnGa₂O₄ and ZnAl₂O₄, seven separations of O 1s from a metal's line, less the same in that metal's own oxide, were 92% (0.23 eV) off in r²SCAN, which misses that bar, though the sources themselves scatter by 0.1 to 0.3 eV. The shifts of metal–metal bonds in GaSe and InSe had the right sign and were 33% too small, but are too few for a test. No shift at a vacancy or a hydride was checked.", "series": "XPS shifts: added H atoms in amorphous In–Ga–Zn oxide (In:Ga:Zn = 1:3:6)", "cell": {"name": "cell 2, site 127", "atoms_with_no_defect": "In7 Ga21 Zn42 O84", "side_Å": 12.38, "film's_density_g/cm³": 5.44}, "charge": "−1", "hydrogen_is": "H on metal", "atoms_within_4_Å_of_the_defect_or_described_below,_by_their_numbers_in_this_cell,_xyz_in_Å": "H 154: 0.00 0.00 0.00; Zn 50: -0.51 -1.55 -0.13; Zn 43: -0.68 0.80 1.32; Ga 21: 0.20 1.86 -1.40; O 85: -0.54 2.36 0.17; O 96: 1.18 -2.00 -0.99; O 74: -0.80 0.71 -2.49; O 134: 0.41 0.05 2.74; Zn 54: 1.78 -0.59 -2.19; O 153: -2.38 -1.52 -0.73; O 86: 2.02 1.37 -1.72; Zn 58: -2.44 0.10 -1.76; O 127: -2.55 0.26 1.76; O 138: -0.44 -2.74 1.43; Zn 39: 1.16 -1.88 2.58; O 78: -3.27 1.64 -0.85; Zn 42: 3.33 0.58 1.85; Zn 32: -3.62 -1.18 0.71; Ga 10: 2.10 -3.27 -0.13", "about_this_form": ["This form came from a search for H on metal, which usually isn't the lowest at this charge: in r²SCAN a hydroxyl beside a metal–metal bond is often lower."], "atoms": [{"line": "O 1s of atom 86", "is": "the most changed O within 4 Å", "neighbours_(and_how_many_O_each_metal_has)": "Ga at 1.92 Å (4 O), Zn at 2.02 Å (4 O), Zn at 2.02 Å (4 O), Zn at 2.11 Å (4 O)", "from_the_defect_Å": 2.99, "in_the_perfect_film": "Ga at 1.91 Å (4 O), Zn at 1.98 Å (4 O), Zn at 2.06 Å (4 O), Zn at 2.07 Å (5 O)", "moved_from_there_Å": 0.09, "initial-state_shift_in_r²SCAN_eV": 0.4, "of_which_the_change_from_the_perfect_film_eV": 0.24, "shift_with_the_hole_eV": {"r²SCAN": 0.25, "LAK": 0.25, "HSE06": 0.25}}, {"line": "Zn 2p of atom 50", "is": "the nearest metal to an H on metal", "neighbours": "O at 1.95, 1.96 and 1.97 Å; H at 1.64 Å; nearest metal Zn at 2.77 Å", "from_the_defect_Å": 1.64, "in_the_perfect_film": "O at 1.91, 1.94, 2.03 and 2.15 Å; nearest metal Zn at 2.91 Å", "moved_from_there_Å": 0.18, "initial-state_shift_in_r²SCAN_eV": 0.12, "of_which_the_change_from_the_perfect_film_eV": 0.2, "shift_with_the_hole_eV": {"r²SCAN": -0.22, "LAK": -0.31, "HSE06": -0.23}}], "other_atoms_within_4_Å": {"columns": "the atom (and its neighbours), its distance from the defect in Å, its initial-state shift in r²SCAN, and the change in that from the perfect film, in eV", "rows": ["Zn 43 (3 O and 1 H, was 4 O) 1.69 0.15 0.26", "Ga 21 (4 O) 2.34 -0.10 0.27", "O 85 (InGaZn) 2.43 -0.35 0.10", "O 96 (GaZn2) 2.52 -0.29 0.03", "O 74 (GaZn3, was GaZn4) 2.71 -0.38 0.01", "O 134 (GaZn2) 2.77 -0.31 0.00", "Zn 54 (4 O, was 5 O) 2.88 -0.22 0.32", "O 153 (Zn4) 2.92 -0.10 0.22", "Zn 58 (4 O) 3.01 -0.29 -0.04", "O 127 (GaZn3) 3.11 0.30 0.05", "O 138 (Zn4) 3.12 -0.15 0.06", "Zn 39 (5 O) 3.40 -0.31 -0.03", "O 78 (GaZn3) 3.75 -0.08 -0.07", "Zn 42 (4 O) 3.85 0.42 0.03", "Zn 32 (4 O) 3.87 0.13 0.09", "Ga 10 (4 O) 3.89 -0.12 0.10"]}, "initial-state_shifts_in_r²SCAN_of_the_cell's_84_O": {"mean_change_from_the_perfect_film_of_the_9_within_4_Å_eV": 0.07, "greatest_eV": {"here": 0.79, "at_the_same_sites_in_the_perfect_film": 0.78}, "number_over_+0.8_eV": {"here": 0, "at_the_same_sites_in_the_perfect_film": 0}}, "rough_addition_to_the_shifts_beside_the_defect_if_it_were_alone,_with_no_background_or_free_carriers,_as_a_point_charge_in_the_film's_calculated_static_permittivity_eV": -0.23, "mean_seconds_for_one_hole_on_16_vCPUs,_with_the_last_two_starting_from_r²SCAN's_orbitals": {"the start in PBEsol": 180, "r²SCAN": 230, "LAK": 296, "HSE06": 2082}, "run_times": ["r²SCAN ground state, with core levels and field gradients, in VASP, 2 runs (154 to 155 atoms): 357 to 420 s each on 16 vCPUs (AMD EPYC, Intel Xeon).", "single points with a core hole in r²SCAN, then LAK, then HSE06, in VASP, 2 runs (155 atoms): 2,615 to 2,968 s each on 16 vCPUs (AMD EPYC, Intel Xeon).", "LAK ground state, with core levels and field gradients, in VASP (155 atoms): 593 s on 16 vCPUs (AMD EPYC).", "HSE06 ground state, with core levels and field gradients, in VASP (155 atoms): 2,087 s on 16 vCPUs (AMD EPYC)."]}